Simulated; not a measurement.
{"guest": "Hf", "face": "ε-TaN(10-11)", "about": "Hf in place of Ta, from the face inwards. That bears on whether it gathers at the face of a growing film of TaN, or is buried in it. The face was cut from the crystal with a = 5.21, c = 2.91 Å, with N outermost.", "method": "Plane-wave PAW DFT in VASP 6.6.1, with its usual datasets at 450 eV. rev-vdW-DF2 made the structures, from the proposals of the learned potential PET-MAD. RPBE, BEEF-vdW and r²SCAN+rVV10 are single points on those, with all lengths scaled to each one's own lattice. The face is an ideal one, in a small cell with no other defect, and energies are electronic unless they say otherwise. The slab is Ta45N45, 11.6 Å thick with its lowest 33 atoms held, in a cell of 0.84 nm² by 25.2 Å. Its k-mesh is 2×2 shifted for structures and 4×4 shifted for energies, which are extrapolated from a Gaussian smearing of 0.2 eV, and have a dipole correction. The slab's runs have no spin, and each state was tested for a magnet from one start in rev-vdW-DF2. Against rev-vdW-DF2's, lengths are +0.8% in RPBE, +0.4% in BEEF-vdW, -0.2% in r²SCAN+rVV10. The guest is counted from solid Hf, and the atom that it replaces from solid Ta, which needn't be in equilibrium with this compound.", "search": "One Ta atom was replaced in each of 4 of its planes, which belong to 2 unlike sublattices. Energies are compared within each. At each site, PET-MAD relaxed 32 starts up to 1.5 Å off the site, and DFT the lowest one or two that stayed within 2.4 Å of it and left the other atoms on theirs. Any structure in which whole planes of the film had slid was set aside, even if lower, since these values are for the unfaulted film. The guest may be lower between the atoms, on top of the face, or where a neighbour has filled the site, none of which is sought here, and nor is any barrier.", "known_errors": ["Our check against measurements, mostly quoted ones, had only lone atoms in pure metals, with no halogen and only two on a lattice site. It added the interstitials' zero-point energies. For the deepest H's energy against the enthalpy of solution in the bulk, in 14 cases (H), rev-vdW-DF2 was off by a mean 0.11 eV (24% of their mean size), and by 21% in the changes between them, which met our mark. The first figure is 42% in RPBE, 52% in BEEF-vdW and 23% in r²SCAN+rVV10. For the face's state against the deepest, beside the enthalpy of segregation, in 15 cases (C, S, Si and H), rev-vdW-DF2 was off by a mean 0.29 eV (23% of their mean size), and by 56% in the changes between them, which missed our mark. The first figure is 25% in RPBE, 25% in BEEF-vdW and 30% in r²SCAN+rVV10. Those on a lattice site were off by 0.70 eV (50%) and 0.75 eV (79%), against measurements that we had marked beforehand as weak.", "In random samples, the differences between a case's states and tops moved by a mean 0.01 eV (1% of their mean size) and at most 0.10 eV, in 174 cases, with two more k-points each way in rev-vdW-DF2. Lone atoms' formation energies then moved by a mean 0.01 eV (1% of their mean size) and at most 0.14 eV, in 171 cases. The Bader charges' grid wasn't tested.", "Our DFT code, a second code with its own datasets, differed on the energies between states and tops by a mean 0.02 eV (1% of their mean size) and at most 0.14 eV, in 122 cases, and in r²SCAN+rVV10 by a mean 0.02 eV (1% of their mean size) and at most 0.15 eV, in 122 cases. It didn't repeat the formation energies.", "On lattice sites, a larger slab moved those differences in rev-vdW-DF2 by a mean 0.11 eV (13% of their mean size) and at most 0.53 eV, in 18 cases, and the formation energies by a mean 0.09 eV (5% of their mean size) and at most 0.59 eV, in 20 cases.", "Between the atoms, a larger slab moved those differences in rev-vdW-DF2 by a mean 0.08 eV (4% of their mean size) and at most 0.37 eV, in 9 cases, and the formation energies by a mean 0.05 eV (4% of their mean size) and at most 0.20 eV, in 9 cases.", "With three times the starts, on the same potential, 1 of 119 states and 1 of 15 tops were new or over 0.05 eV lower."], "sites": [{"site_under_the_outermost_atoms_Å": 0.6, "sublattice": "A", "the_guest_lies": "in the site", "formation_energy_eV": {"rev-vdW-DF2": -1.39, "RPBE": -1.32, "BEEF-vdW": -1.37, "r²SCAN+rVV10": -1.48, "range": "0.16 eV, 12% of their mean size", "signs": "agree"}, "energy_over_that_at_3.7_Å_eV": {"rev-vdW-DF2": -0.14, "RPBE": -0.11, "BEEF-vdW": -0.11, "r²SCAN+rVV10": -0.12, "range": "0.03 eV, 25% of their mean size", "signs": "agree"}, "in_rev-vdW-DF2": {"move_off_the_site_Å": 0.13, "height_over_the_clean_face's_outermost_atoms_Å": -0.44, "nearest_neighbours_Å": {"N": [2.05, 2.14, 2.21, 2.22], "Ta": [2.92, 3.01, 3.06, 3.21, 3.33, 3.43]}, "bader_charge_e": 1.72, "largest_move_of_a_film_atom_Å": 0.06, "it_and_its_neighbours_Å": "Hf 0.00 0.00 -0.44; N 0.18 1.99 0.01; N -0.70 0.74 -2.33; N -1.68 -1.38 -0.86; N 0.99 -1.45 -1.80; Ta -0.89 -1.34 -2.88; Ta -1.38 2.56 -1.22; Ta 2.93 -0.41 -1.24; Ta 1.83 2.60 -0.89; Ta 1.00 1.38 -3.30; Ta -3.38 -0.34 -0.90"}}, {"site_under_the_outermost_atoms_Å": 0.9, "sublattice": "B", "the_guest_lies": "in the site", "formation_energy_eV": {"rev-vdW-DF2": -0.96, "RPBE": -0.92, "BEEF-vdW": -0.95, "r²SCAN+rVV10": -1.02, "range": "0.10 eV, 10% of their mean size", "signs": "agree"}, "energy_over_that_at_3.3_Å_eV": {"rev-vdW-DF2": -0.29, "RPBE": -0.32, "BEEF-vdW": -0.31, "r²SCAN+rVV10": -0.32, "range": "0.03 eV, 10% of their mean size", "signs": "agree"}, "in_rev-vdW-DF2": {"move_off_the_site_Å": 0.11, "height_over_the_clean_face's_outermost_atoms_Å": -0.78, "nearest_neighbours_Å": {"N": [2.08, 2.1, 2.13], "Ta": [2.95, 3.18, 3.24, 3.25, 3.37, 3.41, 3.43, 3.44, 3.44]}, "bader_charge_e": 1.64, "largest_move_of_a_film_atom_Å": 0.14, "it_and_its_neighbours_Å": "Hf 0.00 0.00 -0.78; N -1.75 -0.75 0.07; N 1.81 -1.06 -0.81; N 0.07 1.86 -1.82; Ta -0.82 -1.26 -3.32; Ta -1.81 -2.60 -0.55; Ta 1.07 -3.03 -1.22; Ta -3.22 -0.09 -1.21; Ta -1.81 1.92 -2.89; Ta 2.48 -1.03 -2.88; Ta 3.41 0.35 -0.57; Ta 1.06 1.49 -3.69; Ta -0.89 3.31 -0.57"}}, {"site_under_the_outermost_atoms_Å": 3.3, "sublattice": "B", "the_guest_lies": "in the site", "formation_energy_eV": {"rev-vdW-DF2": -0.67, "RPBE": -0.6, "BEEF-vdW": -0.64, "r²SCAN+rVV10": -0.7, "range": "0.10 eV, 15% of their mean size", "signs": "agree"}, "in_rev-vdW-DF2": {"move_off_the_site_Å": 0.01, "height_over_the_clean_face's_outermost_atoms_Å": -3.31, "nearest_neighbours_Å": {"N": [2.09, 2.09, 2.1], "Ta": [2.88, 2.94, 3.23, 3.33, 3.34, 3.34, 3.34, 3.34, 3.35, 3.35, 3.35, 3.35, 3.36, 3.39]}, "bader_charge_e": 1.53, "largest_move_of_a_film_atom_Å": 0.05, "it_and_its_neighbours_Å": "Hf 0.00 0.00 -3.31; N 1.72 -1.19 -3.30; N -0.01 1.85 -4.29; N -1.73 -0.66 -2.32; Ta 0.84 1.24 -0.84; Ta -0.91 -1.31 -5.77; Ta -0.99 -1.35 -0.54; Ta 3.30 0.21 -2.89; Ta 0.98 -3.17 -3.70; Ta 2.41 -1.09 -5.34; Ta 1.87 2.74 -3.70; Ta 1.90 -1.79 -1.22; Ta -3.32 -0.22 -3.69; Ta 0.97 1.44 -6.17; Ta -1.00 3.17 -2.89; Ta -1.89 1.87 -5.34; Ta -1.90 -2.74 -2.88; Ta -2.40 1.16 -1.21"}}, {"site_under_the_outermost_atoms_Å": 3.7, "sublattice": "A", "the_guest_lies": "in the site", "formation_energy_eV": {"rev-vdW-DF2": -1.25, "RPBE": -1.21, "BEEF-vdW": -1.26, "r²SCAN+rVV10": -1.36, "range": "0.15 eV, 12% of their mean size", "signs": "agree"}, "in_rev-vdW-DF2": {"move_off_the_site_Å": 0.01, "height_over_the_clean_face's_outermost_atoms_Å": -3.69, "nearest_neighbours_Å": {"N": [2.18, 2.19, 2.2, 2.21, 2.21, 2.21], "Ta": [2.94, 2.99, 3.02, 3.02, 3.02, 3.33, 3.34, 3.35, 3.36, 3.36, 3.36]}, "bader_charge_e": 1.89, "largest_move_of_a_film_atom_Å": 0.06, "it_and_its_neighbours_Å": "Hf 0.00 0.00 -3.69; N 1.64 -0.44 -2.33; N 0.72 2.02 -3.29; N -1.00 0.35 -1.76; N -1.91 -0.94 -4.28; N 0.73 -1.76 -4.80; N -0.19 0.71 -5.78; Ta -0.90 -1.31 -6.16; Ta 0.93 1.39 -1.21; Ta 1.43 -2.53 -2.88; Ta -2.88 0.43 -2.88; Ta 1.43 2.08 -5.34; Ta -0.97 3.16 -3.30; Ta -1.87 -2.74 -3.31; Ta 3.32 0.21 -3.30; Ta -1.88 1.86 -5.76; Ta 2.41 -1.09 -5.75; Ta -1.05 -1.52 -0.88"}}], "run_times": ["rev-vdW-DF2 single points on a crystal at several volumes in VASP, 3 runs (1 to 6 atoms): 280 to 472 s each on 16 vCPUs (AMD EPYC, Intel Xeon).", "RPBE single points on a crystal at several volumes in VASP, 3 runs (1 to 6 atoms): 25 to 100 s each on 16 vCPUs (AMD EPYC).", "BEEF-vdW single points on a crystal at several volumes in VASP, 3 runs (1 to 6 atoms): 386 to 478 s each on 16 vCPUs (AMD EPYC).", "r²SCAN+rVV10 single points on a crystal at several volumes in VASP, 3 runs (1 to 6 atoms): 97 to 345 s each on 16 vCPUs (AMD EPYC, Intel Xeon).", "a search with the learned potential PET-MAD, 5 runs (90 atoms): 52 to 92 s each on 16 vCPUs (AMD EPYC, Intel Xeon).", "rev-vdW-DF2 relaxation of a slab in VASP, with the learned potential PET-MAD choosing the steps, 7 runs (90 atoms): 692 to 944 s each on 16 vCPUs (AMD EPYC, Intel Xeon).", "rev-vdW-DF2 single point on a slab in VASP, with Bader's charges by critic2, 5 runs (90 atoms): 926 to 1,361 s each on 16 vCPUs (AMD EPYC).", "RPBE, BEEF-vdW and r²SCAN+rVV10 single points on a slab in VASP, 5 runs (90 atoms): 4,037 to 5,736 s each on 16 vCPUs (AMD EPYC, Intel Xeon).", "rev-vdW-DF2 test for spin in VASP, 5 runs (90 atoms): 1,075 to 1,636 s each on 16 vCPUs (AMD EPYC, Intel Xeon)."]}